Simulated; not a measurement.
{"formula": "CaLaCu2Si2", "space_group": "P-3m1", "property": "electric field gradients and quadrupole couplings", "method": {"name": "r²SCAN", "program": "dft", "known_error": "In our tests on 74 crystals, 83 quadrupole couplings of various elements lay typically 10% from the measured ones, and within 25% four times in five, though small ones can be far off."}, "notes": ["The gradients are for atoms at rest. Vzz is the tensor's principal value of largest size. A coupling is the size of eQVzz/h, for the isotope's tabulated quadrupole moment Q (Stone, IAEA, INDC(NDS)-0833, 2021)."], "caution": "Some of these results are doubtful; see the notes after them.", "values": {"sites": {"Ca": {"Vzz_1e21_V_per_m2": -1.06, "asymmetry": 0.0, "isotope": "43Ca", "quadrupole_coupling_size_MHz": 1.05, "highest_NQR_line_MHz": 0.225}, "La": {"Vzz_1e21_V_per_m2": -3.9, "asymmetry": 0.0, "isotope": "139La", "quadrupole_coupling_size_MHz": 19.4, "highest_NQR_line_MHz": 4.16}, "Cu": {"Vzz_1e21_V_per_m2": 5.99, "asymmetry": 0.0, "Vzz_axis": "along c", "isotope": "63Cu", "quadrupole_coupling_size_MHz": 31.8, "highest_NQR_line_MHz": 15.9}, "Si": {"Vzz_1e21_V_per_m2": -0.65, "asymmetry": 0.0}}}, "structure": {"cell": {"a": 4.123, "c": 8.452}, "sites": [["Ca", "1a", 0, 0, 0], ["La", "1b", 0, 0, 0.5], ["Cu", "2d", "1/3", "2/3", 0.2413], ["Si", "2d", "1/3", "2/3", 0.7514]], "relaxed_in": "r²SCAN", "starting_structure": "a calculated one from the Alexandria database"}, "ground_state": {"method": "r²SCAN", "program": "dft", "energy_above_hull_meV_per_atom": 6, "magnetic_order": "none"}, "notes_on_the_results": {"notes": ["By Löwdin's projections, Cu's d orbitals hold 9.69 electrons, and dxy + dx²−y² − (dxz + dyz)/2 − dz² is −0.08, with z along the axis of Vzz. These counts move charge from anions to cations, so they compare only between sites with like neighbours, and to about 0.03 electron. A positive imbalance makes Vzz more positive, but uneven p orbitals, which aren't counted, often outweigh it.", "At Ca, La and Si, a coarser mesh of k-points may change the gradient by up to a quarter, or by 0.04 × 10²¹ V/m² where it is small."]}, "run_times": {"this_property": ["r²SCAN single point with electric field gradients (6 atoms, 4,000 k-points): 14 s on 16 vCPUs (AMD EPYC).", "r²SCAN single point with electric field gradients (6 atoms, 1,944 k-points): 24 s on 4 vCPUs (AMD EPYC).", "r²SCAN single point (6 atoms, 882 k-points): 21 s on 4 vCPUs (AMD EPYC).", "Together these used 6.7 vCPU-minutes."]}}